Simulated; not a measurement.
{"formula": "FeRhIr2", "space_group": "C2/m", "property": "magnetocrystalline anisotropy and orbital moments", "method": {"name": "r²SCAN with spin–orbit coupling, in the projected form, by second variation, summed by tetrahedra", "program": "dft", "known_error": "On 20 ferromagnetic metals in our tests, given their measured structures and orders, it had the measured easy direction for 16 and the anisotropy constant within a factor of two for 10, but another order can reverse its sign. r²SCAN has no unique form for spins that can tilt. On 60 random magnets with small cells, in the DFT code but with smearing, older PAW data and coarser k-meshes, the spin–orbit part in its multicollinear form, which we trust less, differed from the projected form's by a median of 21%, and had the other sign for 6. In the projected form, second variation came within 10% of self-consistent runs for 56 of the 58 of those that had both."}, "notes": ["With so heavy an element, second variation can be a third off a self-consistent result.", "The anisotropy is for 0 K, and includes the dipolar energy. We haven't tested the orbital moments against measurements.", "The remaining notes are on the crystal's structure and ground state.", "r²SCAN puts the magnetic metals Cr, Fe and Co too low in energy beside many of their compounds, so one that has been made can seem unstable, most of all where that element is among its competing phases.", "r²SCAN can give a metal moments that are too large, or that the real one lacks, and can choose the wrong order."], "structure": {"cell": {"a": 8.886, "b": 2.703, "c": 4.642, "beta": 101.1}, "sites": [["Fe", "2a", 0, 0, 0], ["Rh", "2d", 0, 0.5, 0.5], ["Ir", "4i", 0.2533, 0, 0.7532]], "relaxed_in": "r²SCAN", "starting_structure": "a calculated one from the Alexandria database"}, "values": {"anisotropy_constant_MJ_per_m3": 3.12, "anisotropy_energy_meV_per_magnetic_atom": 1.1, "easy_axis": "[−0.48 0 1]", "hard_axis": "b", "direction_is_clear_of_the_k_point_error": true, "orbital_moments_μB": {"spins along [−0.48 0 1]": {"Fe": 0.108, "Rh": -0.008, "Ir": 0.002}, "spins along [0.56 0 1]": {"Fe": 0.072, "Rh": 0.011, "Ir": -0.003}}}, "ground_state": {"method": "r²SCAN", "program": "dft", "energy_above_hull_meV_per_atom": 19, "magnetic_order": "antiferromagnetic"}, "notes_on_the_results": {"notes": ["In the calculated order, spins are parallel out to 2.70 Å, and opposed in 2/3 of the Fe–Fe pairs at 4.64 Å and in all at 5.37 Å. The real crystal's pattern can be another.", "Spin–orbit coupling is added to the collinear state by second variation. In r²SCAN the spin moments within atomic spheres are Fe ±3.23, Rh ±0.12, Ir ±0.06 μB.", "The easiest direction is [−0.48 0 1]. Spins along [0.56 0 1] cost 1.07 meV per magnetic atom more, and along b, the hardest, 2.45. The barrier between the first two is K = 3.12 MJ/m³, to within about 0.15 from the k-points and how they are summed.", "In meV per magnetic atom, the energy along [0.56 0 1] less that along [−0.48 0 1] is made of +1.02 from spin–orbit coupling in second variation with smearing, +0.06 from removing the smearing and −0.01 from the dipolar fields between the atoms (without a sample's shape). Half the change in each element's spin–orbit energy is Fe +0.60, Rh −0.34, Ir +0.65. That splits what two elements cause together equally between them, and would add up to the first part if second order were exact.", "Orbital moments are means over a site's atoms, projected on orthogonalised (Löwdin) atomic orbitals, in second variation, and positive where parallel to the atom's spin.", "The dipolar part is summed over the spin density of the run without spin–orbit coupling. It leaves out each atom's field on itself, taking an atom to be all the points that lie nearest to it.", "In its projected form, r²SCAN sees the spin density only along the direction that is being tested, so a tilt of the spins away from that direction has no exchange field.", "The finest k-mesh has 1,728 points. The directions' energies are summed on it by tetrahedra, which have no smearing but converge more slowly with the k-mesh. The density, the spin and orbital moments and the elements' shares have a Gaussian smearing of 0.1 eV. The PAW data and the cutoff, of 627 eV, are the defaults of the DFT code."]}, "run_times": {"this_property": ["r²SCAN single point (16 atoms, 216 k-points, spin-polarised): 22 s on 16 vCPUs (Intel Xeon).", "NumPy and SciPy, dipolar sum over the spin density: 3 s on 16 vCPUs (Intel Xeon).", "r²SCAN single point with force-theorem magnetic anisotropy, continued from the converged state (16 atoms, 216 k-points, 1,728-point k-mesh for the non-self-consistent bands, spin-polarised): 7.4 min on 16 vCPUs (Intel Xeon).", "Together these used 2.1 vCPU-hours."]}}